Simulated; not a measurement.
{"formula": "Y4SiS3", "space_group": "Pm-3m", "property": "band gap", "method": {"name": "HSE06, without phonons or spin–orbit coupling", "program": "dft", "known_error": "In our tests HSE06 closed several narrow gaps, of up to 0.3 eV, and an optical one of 0.75 eV. A zero can also be false where the real crystal has a lower symmetry."}, "notes": ["The calculation keeps the crystal's symmetry, so it could miss a gap that needs orbitals or charges to order, or atoms to pair."], "caution": "The crystal's structure or ground state is in some doubt; see the notes after the results.", "values": {"band_gap_eV": 0.0}, "structure": {"cell": {"a": 5.617}, "sites": [["Y", "1a", 0, 0, 0], ["Y", "3c", 0, 0.5, 0.5], ["Si", "1b", 0.5, 0.5, 0.5], ["S", "3d", 0.5, 0, 0]], "relaxed_in": "r²SCAN", "starting_structure": "a calculated one from the Alexandria database"}, "ground_state": {"method": "r²SCAN", "program": "dft", "energy_above_hull_meV_per_atom": 11, "band_gap_eV": 0.0, "magnetic_order": "none"}, "notes_on_the_results": {"notes": ["The remaining notes are on the crystal's structure and ground state.", "The crystal lies 11 meV per atom above another structure of this formula, one from the Materials Project in space group I4/mmm."]}, "run_times": {"this_property": ["HSE06 single point with band energies (8 atoms, 5×5×5 k-mesh, bands at 5 k-points): 23 s on 16 vCPUs (AMD EPYC)."]}}